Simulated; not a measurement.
{"formula": "CdZn4Se5", "space_group": "I-4m2", "property": "barrier to an ion's migration", "of": {"ion": "Zn", "charge": 2, "mechanism": "vacancy", "path": "the easiest"}, "method": {"name": "HSE06 in a supercell, on paths from nudged elastic bands in the learned potential PET-MAD", "program": "The DFT code, with UPET 0.3.1 and ASE 3.30 for the paths", "known_error": "In our tests on 21 barriers of charged defects in insulators, nearly all of them vacancies, HSE06 missed the measured one by 0.16 eV on average and was too low in 17, where r²SCAN missed by 0.13 eV."}, "notes": ["The barrier is the least energy, above the lowest form of one isolated vacancy, at which the hops that were found join into an endless path. The energy to make the vacancy, its binding to other defects, and zero-point motion are left out.", "The supercell has 90 atoms and repeats every 12.2 Å, with the crystal's lattice held. The vacancy is made by removing Zn²⁺, against a uniform background charge, so no polaron goes with it. The lattice is r²SCAN's, and HSE06's own could give another barrier. The potential has no notion of charge, so its own energies may be those of another charge.", "The potential's own figures and the size corrections come from structures that the learned potential PET-MAD relaxed and DFT didn't. The potential was trained on r²SCAN, and has no notion of charge.", "Each energy has its own size correction, for the strain between the defect and its periodic copies, which the potential finds in a cell of 180 atoms. By a sum over point charges, the charge's interaction with its copies makes the barrier too high by about 0.7 eV divided by the static permittivity, which wasn't calculated.", "HSE06 samples the supercell's whole zone with one special k-point.", "An element's sites are numbered in the order in which the structure lists them.", "The search follows a limited number of forms and hops, and can miss a lower path.", "Fixed settings of the search for hops, unless a run says otherwise: BFGS relaxes the defect's forms to 0.015 eV/Å or for 150 steps, whichever comes first. Each hop is first relaxed halfway along, in up to 5 of the roomiest ways past the atoms in between. Only hops that may bear on a barrier, and a few more, get a band, by one of those ways. Another way gets one only if its middle lies below that band's top, so a lower way can be missed. A band starts with 5 to 9 images between its ends, and has springs of 1 eV/Å² and the improved tangent. FIRE moves it to 0.3 eV/Å or for 25 steps, and then, with its top image climbing and looser limits for the others, to 0.04 eV/Å or for 80 steps. A band that passes a resting place is split there. A top image that hasn't settled is then moved on its own, by BFGS. A hop is given up if its ends relax to other places, if over 0.12 eV/Å is left on its top image, or if an atom jumps over 2.2 Å between images. In a larger cell BFGS relaxes each form and saddle to 0.01 eV/Å or for 110 steps, with a saddle kept from moving along its unstable mode, or along its band if none is found. It counts as lost there if its fastest atom's distance to one of its 4 nearest neighbours changes by over 0.3 Å. Any band still running 120 minutes into the search is stopped, and so is any relaxation at 180 minutes.", "Fixed settings of the denser bands in PET-MAD: up to 12 hops that still have no saddle, and may decide the easiest path or the barrier that was asked for, get such bands from two starts, and keep the lower. Those have 7 to 35 images between their ends, whatever number the run has set, and springs of 5 eV/Å². FIRE moves them whole for up to 250 steps, and only then do their top images climb, by BFGS. They are given up 220 minutes into the search, and in this potential the search's other two limits on time are 180 minutes longer than usual.", "Fixed settings of DFT's correction of a hop: it takes up to 10 quasi-Newton steps, which start from the potential's force constants and move no atom over 0.2 Å. They end once the next is predicted to change the energy by under 0.02 eV, or 0.06 after the last that is allowed, and that change is added. A saddle whose first forces reach 0.15 eV/Å (rms) is also tested by a step off it, if any step is left. HSE06 takes its own such steps after the semilocal functional's, from that one's geometry and force constants wherever it has settled the cell.", "The remaining notes are on the crystal's structure and ground state.", "The gap in r²SCAN is typically 20 to 30% too narrow, by our tests."], "caution": "The crystal's structure or ground state is in some doubt; see the notes after the results.", "structure": {"cell": {"a": 4.057, "c": 28.986}, "sites": [["Cd", "2a", 0, 0, 0], ["Zn", "4e", 0, 0, 0.2019], ["Zn", "4e", 0, 0, 0.3944], ["Se", "2c", 0, 0.5, 0.25], ["Se", "4f", 0, 0.5, 0.0578], ["Se", "4f", 0, 0.5, 0.6537]], "relaxed_in": "r²SCAN", "starting_structure": "a calculated one from the Materials Project"}, "values": {"barrier_eV": 1.19, "path_crosses_the_crystal": "along a, or along a like direction in a separate row", "hops_calculated_in_DFT": [{"between": "Zn2 and Zn2", "length_Å": 4.06, "direction": "along a", "saddle_above_the_lowest_form_eV": 1.19}, {"between": "Zn2 and Zn1", "length_Å": 4.0, "saddle_above_the_lowest_form_eV": 1.27}, {"between": "Zn1 and Zn1", "length_Å": 4.0, "saddle_above_the_lowest_form_eV": 1.3}, {"between": "Zn2 and Zn2", "length_Å": 4.06, "direction": "along a", "saddle_above_the_lowest_form_eV": 1.38}], "energy_above_the_lowest_form_eV": {"Zn2": 0.0, "Zn1": 0.07}, "neighbours_of_the_moving_ion": {"at_the_limiting_saddle": "1 Se at 2.32 Å, 4 more Se at 2.75 to 2.78 Å and 2 Cd at 3.31 Å", "nearest_other_atom_there": "Se at 4.01 Å", "nearest_Se_there_had_they_not_moved": "2.08 Å", "nearest_Se_when_it_is_on_its_lattice_site": "4 at 2.46 Å"}, "size_correction_in_the_barrier_eV": -0.08, "by_the_learned_potential_alone": {"barrier_eV": 1.24, "energies_along_the_limiting_hop_without_size_correction_eV": [0.0, 0.24, 0.68, 1.12, 1.32, 1.11, 0.67, 0.23, 0.0], "limiting_hop_bows_by_Å": 0.7}}, "ground_state": {"method": "r²SCAN", "program": "dft", "energy_above_hull_meV_per_atom": 9, "magnetic_order": "none"}, "notes_on_the_results": {"notes": ["As the potential relaxes it, without DFT, the vacancy is lowest at Zn2. It is 0.05 eV higher at Zn1.", "For comparison, r²SCAN by the DFT code puts the limiting saddle 1.19 eV above the same form of the vacancy, with the same correction for the cell's size, where HSE06 has 1.19. r²SCAN's forces were already small for the vacancy and the saddle, which it left as the potential had relaxed them.", "On the vacancy as the potential had relaxed it, HSE06 found forces of 0.08 eV/Å (rms), and took 1 step, which moved atoms by up to 0.03 Å. On the saddle as the potential had relaxed it, HSE06 found forces of 0.09 eV/Å (rms), and took 1 step, which moved atoms by up to 0.03 Å.", "Of 10 candidate hops, the potential has a finished band for 9. With no correction for the cell's size, it has the limiting hop's top at 1.32 eV. The lowest hops that this calculation left to the potential are one from Zn1 to Zn1, of 4.06 Å along a, with its top at 1.56 eV; another from Zn1 to Zn1, of 4.06 Å along a, at 1.58 eV; one from Zn2 to Zn2, of 5.74 Å along ⟨110⟩, at 1.77 eV. Those with no finished band include one from Zn1 to Zn1, of 5.74 Å along ⟨110⟩, whose roughly relaxed middle lies at 2.03 eV.", "HSE06's barrier was sought only for the easiest path. In the semilocal functional, the easiest path takes 1.19 eV, and joining hops into one network in all three directions takes 2.01 eV, by a calculation that rests partly on structures which only the potential relaxed. The search tries no hop longer than 6.3 Å, and the 2.01 eV hop is nearly that long, so it may have missed a lower path. The 2.01 eV is by Zn's own sites alone, and a path by way of Cd's is probably lower.", "In the supercell the potential has 1.32 eV for the saddle that limits its own easiest path, and on the same structures, with no atom moved, a second potential, PET-OMat, has 1.19 eV.", "The remaining notes are on the crystal's structure and ground state.", "Learned potentials relaxed some other structures of this formula and put them higher, and DFT didn't calculate them, so one may still be lower."]}, "run_times": {"this_property": ["HSE06 single point (10 atoms, 25 k-points): 14 s on 16 vCPUs (AMD EPYC).", "HSE06 single point, 12 runs (89 atoms, 1 k-point, charged cell): 1.8 to 2.2 min each on 32 vCPUs (AMD EPYC), summing to 24 min.", "r²SCAN single point (10 atoms, 25 k-points): 5 s on 4 vCPUs (Intel Xeon 6975P-C).", "r²SCAN single point, 6 runs (89 atoms, 1 k-point, charged cell): 21 to 26 s each on 16 vCPUs (AMD EPYC), summing to 2.3 min.", "The learned potential PET-MAD, relaxations and nudged elastic bands for a vacancy's hops, then single points of the smaller cell in PET-OMat (89 atoms, at least 9 paths, minima and saddles relaxed again with 179 atoms): 7.7 min on 16 vCPUs (AMD EPYC).", "The learned potential PET-MAD, finite-difference Hessian to precondition DFT's steps, 6 runs (89 atoms): 54 to 82 s each on 4 vCPUs, summing to 6.0 min.", "Together these used 16 vCPU-hours."]}}